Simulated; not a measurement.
{"formula": "Rb2MnBr4", "space_group": "I4/mmm", "property": "altermagnetism and spin splitting", "method": {"name": "r²SCAN+U+rVV10 (U = 1.7 eV on Mn)", "program": "dft", "known_error": "Its classing of a given order agreed with a second analysis for all 137 antiferromagnets in our tests, so it is as sure as the calculated order and structure."}, "notes": ["In the calculated order, spins are opposed in all of the Mn–Mn pairs at 5.31 Å and in none at 7.51 Å. The real crystal's pattern can be another.", "The remaining notes are on the crystal's structure and ground state.", "In our tests on five chlorides and bromides, the gap in r²SCAN with a U was up to 1.5 eV too narrow.", "r²SCAN+U+rVV10 can choose the wrong magnetic order, or give one to a crystal that really has none."], "structure": {"cell": {"a": 5.307, "c": 16.857}, "sites": [["Rb", "4e", 0, 0, 0.3596], ["Mn", "2a", 0, 0, 0], ["Br", "4c", 0, 0.5, 0], ["Br", "4e", 0, 0, 0.1596]], "relaxed_in": "r²SCAN+U+rVV10 (U = 1.7 eV on Mn)", "starting_structure": "a calculated one from the Materials Project"}, "values": {"is_altermagnet": false, "largest_spin_moment_within_a_sphere_μB": 4.51}, "ground_state": {"method": "r²SCAN+U+rVV10", "program": "dft", "energy_above_hull_meV_per_atom": 10, "magnetic_order": "antiferromagnetic"}, "notes_on_the_results": {"notes": ["It isn't an altermagnet, since a translation takes one spin's atoms to the other's, which makes the two spins' bands the same at every k-point. None of the orders that were searched is one."]}}